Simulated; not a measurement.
{"formula": "Sr2Cu2In", "space_group": "Immm", "property": "Bader charges", "method": {"name": "r²SCAN, with Bader's analysis of the density", "program": "our DFT code", "known_error": "In our tests on over 100 crystals, our DFT code's and VASP's mean charges of an element differed by 0.01 e in the median, and by about 0.3 e at most, in perchlorates, where our DFT code's match a calculation with all the electrons."}, "notes": ["A Bader charge is not an oxidation state: in a salt it's usually smaller, and in an alloy it also counts how the atoms share the space.", "Our own script averages the atoms' charges, and gives any maximum of the density on a bond between two like atoms of a non-metal or metalloid to those atoms.", "Electrons between the atoms, as in an electride, count as an atom's unless the density has a maximum there."], "values": {"mean_charges_e": {"Sr": 1.27, "Cu": -0.78, "In": -1.0}, "mean_basin_volumes_Å3": {"Sr": 21.1, "Cu": 24.5, "In": 36.4}}, "structure": {"cell": {"a": 4.445, "b": 6.002, "c": 9.565}, "sites": [["Sr", "4i", 0, 0, 0.2988], ["Cu", "4g", 0, 0.2867, 0], ["In", "2b", 0, 0.5, 0.5]], "relaxed_in": "r²SCAN", "starting_structure": "a calculated one from the Alexandria database"}, "ground_state": {"method": "r²SCAN", "program": "our DFT code", "energy_above_hull_meV_per_atom": 51, "magnetic_order": "none"}, "run_times": {"this_property": ["Our DFT code, r²SCAN single point with Bader charges (5 atoms, 768 k-points): 16 s on 4 vCPUs (AMD EPYC)."]}}